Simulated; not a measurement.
{"formula": "Y3Cu2In4", "space_group": "C2/m", "property": "optical response and colour of a metal", "method": {"name": "r²SCAN", "program": "dft", "known_error": "In our tests on 21 metals, its reflectance near 633 nm missed the measured one by 4 percentage points in the median, but by 19 to 28 in copper, TiN and AuAl₂, and in an earlier test by 38 in VN."}, "notes": ["The spectrum is that of independent particles, without local fields or spin–orbit coupling. The free electrons' damping isn't calculated, but taken as 0.1 eV. The transitions between bands are smeared by 0.1 eV, and their lifetimes, which would smooth peaks and dips, are left out.", "A reflectance is a flat surface's at normal incidence, and the colour is that of its mirror reflection in daylight. They and ε are means over polarisations. The film is free-standing and has that mean ε, and the sunlight is AM1.5G. The sphere is far smaller than the wavelength, and a value for a range is a mean over photon energy. The dip is the lowest clear local minimum from 390 to 750 nm, and its place is only rough.", "r²SCAN puts the filled d bands of Cu too high, so any transitions from them begin too low, in a true metal by some tenths of an eV.", "The lowest plasmon is taken as the first energy at which ε₁ rises through zero with an ε₂ under 2, or under 5 if that zero is sharp. The strongest peak of energy loss can lie far higher. Over 8 eV ε₁ often grazes zero, so the plasmon can be many eV wide, and another zero could have counted. Its energy hasn't been tested against measurement."], "values": {"unscreened_plasma_energy_of_free_electrons_eV": 3.45, "least_unscreened_plasma_energy_over_polarisations_eV": 3.16, "polarisation_of_plasmon_and_onset": "in the direction in which the crystal conducts best", "lowest_plasmon_eV": 12.48, "interband_onset_eV": null, "reflectance_percent": {"450 nm": 44, "550 nm": 46, "633 nm": 50, "650 nm": 52}, "permittivity_at_633_nm": {"ε1": -1.3, "ε2": 14}, "dip_in_reflectance": {"wavelength_nm": 460, "reflectance_percent": 44}, "interband_ε2": {"0.5 eV": 34, "0.75 eV": 21, "1 eV": 32, "1.25 eV": 31, "1.5 eV": 24, "2 eV": 14, "3 eV": 13, "5 eV": 7.7}, "plasmonic_quality_−ε1/ε2_at_633_nm": 0.09, "colour_CIELAB": {"L*": 74, "a*": 2, "b*": 2, "C*": 3}, "sunlight_absorbed_by_an_opaque_piece_percent": 46, "daylight_through_a_10_nm_film_percent": 33, "width_of_hyperbolic_range_eV": 0.0, "absorption_of_a_small_sphere_in_water_um2_per_um3": {"400 to 700 nm": 17, "700 to 1350 nm": 5.4}, "mean_interband_ε2_from_800_to_2500_nm": 28}, "structure": {"cell": {"a": 10.922, "b": 4.632, "c": 8.915, "beta": 113.65}, "sites": [["Y", "2a", 0, 0, 0], ["Y", "4i", 0.3272, 0, 0.3526], ["Cu", "4i", 0.3993, 0, 0.7261], ["In", "4i", 0.0371, 0, 0.3628], ["In", "4i", 0.2691, 0, 0.9168]], "relaxed_in": "r²SCAN", "starting_structure": "a calculated one from the Alexandria database"}, "ground_state": {"method": "r²SCAN", "program": "dft", "energy_above_hull_meV_per_atom": 32, "magnetic_order": "none"}, "notes_on_the_results": {"notes": ["The free electrons' plasma energy is 3.45 eV (3.9 at 11° from a, 3.2 along b and 3.2 at 13° from c). The plasmon is given for light polarised in the direction in which the crystal conducts best. That polarisation's ε₁ first rises through zero at 0.79 eV, but with an ε₂ of 25 that is too damped to count as a plasmon. The lowest zero that is sharp, or has little loss, is the plasmon at 12.48 eV.", "Up to 8 eV, the mean ε₂ of the transitions between bands has a local peak of 37 at 1.1 eV. For light polarised in the direction in which the crystal conducts best, the ε₂ of the transitions between bands is already over 1 at 0.3 eV, the lowest energy that is looked at, so no onset is given. A clear window, in which it stays under 1 just above the plasmon, is looked for only where the plasmon lies under 5 eV.", "At 633 nm, by axis, ε is −5.6 + 15i at 57° from c, 0.36 + 13i along b and 1.2 + 15i at 33° from a. Depending on the polarisation, the reflectance runs from 46 to 58%, a contrast of 11 points by the unrounded values.", "The absorption of a small sphere of it in water has no strong, clear peak between 0.5 and 5 eV, but rises to 70 μm² per μm³ by 5 eV. The sphere's plasmon needs ε₁ near −3.5 and a small ε₂.", "From 1.89 eV to 2.71 eV, ε₁ is negative for one polarisation and positive for another, and that is the widest of several such stretches. But to count as hyperbolic it has to be larger in size than ε₂ in both, and no such range is 0.05 eV wide. Within that stretch it comes nearest at 2.20 eV, where ε is −3.3 + 12i at 52° from a and 4.0 + 14i at 28° from c."]}, "run_times": {"this_property": ["r²SCAN single point with independent-particle optics (9 atoms, 288 k-points, 137 bands, k·p interpolation between the k-points): 2.0 min on 4 vCPUs (AMD EPYC)."]}}